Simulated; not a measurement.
{"material": "amorphous SiO₂/largely crystalline HfO₂ with an oxide layer of 75% Pa and 25% In", "family": "dipole layers between amorphous silica and largely crystalline hafnia", "design": {"dopant": "In", "codopant": "Pa", "share": 75}, "added_cations_1e14_per_cm2": {"In": 1.81, "Pa": 5.44}, "method": "Learned potentials made this structure. NEP89 quenched the two films, and PET-MAD relaxed them, and then, with every mass set to 25 u, melted the middle of the stack at 5000 K, held it at 3200 K for 4.5 ps, cooled it to 1400 K in 9 ps and then to 100 K, and relaxed it. r²SCAN at 500 eV (PAW, Γ point, dipole correction) then relaxed it for up to 12 steps, towards 0.12 eV/Å. Atoms tagged 0 stayed where the potentials put them, and those tagged 2 moved as one body. The undoped stacks' and crystalline oxides' values were calculated beforehand in the DFT code, with the same PAW files. A threshold shift is the vacuum step of a blank, which is the same stack with a layer of HfO₂, less this stack's.", "check_against_measurements": "This method missed its check: for six elements, differences between mean shifts were 0.32 V off, where 0.25 was allowed and predicting no change gives 0.44. That supports a large change's direction, and not its size. The other quantities are unchecked. No measured shift was compared for In. No measured shift was compared for Pa.", "limits": "There is no silicon channel, gate metal or fixed charge, and the layer was put at the interface by hand. The potentials have no explicit long-range electrostatics. PET-MAD's energies favour large dipoles more than r²SCAN's do, so it probably exaggerates differences between layers. The slab's free faces can set its gap. The melt's height is fixed by an assumed volume for each oxide, which the added thickness mostly repeats.", "note": "This is one small glass. Its step scatters from glass to glass by 0.6 to 1.2 V, depending on the layer, so only the mean of many is a prediction. A state's shares are as the DFT code divides it among the atoms, and another division would give other shares.", "zero_of_the_shifts": "The blank only adds HfO₂ to HfO₂, which should shift nothing, yet its vacuum step lies 0.26 ± 0.05 V from that of the stack with no layer, for an unknown cause. So the zero of these shifts is unsure by about that much, and those from the blank were mostly more negative than the measured ones. This layer's mean shift is negative from the blank and positive from the stack with no layer, so the calculation doesn't show which way it moves a threshold.", "threshold_shift_of_all_cells_V": {"mean": -0.176, "standard_error": 0.06, "cells": 127, "mean_from_the_stack_with_no_layer": 0.085}, "r2SCAN": {"vacuum_step_hafnia_less_silica_eV": -1.122, "slab_gap_eV": 3.1, "highest_filled_state_shares": {"O": 0.93, "Si": 0.0, "Hf": 0.02, "Pa": 0.04, "In": 0.01}, "lowest_empty_state_shares": {"O": 0.11, "Si": 0.0, "Hf": 0.0, "Pa": 0.88, "In": 0.0}, "threshold_shift_V": -0.467, "largest_force_left_eV_per_angstrom": 0.069, "dopants": {"In": {"effective_coordination_number": 5.26, "oxygen_bond_angstrom": 2.137, "share_of_its_oxygens_on_Si": 0.44, "share_of_its_oxygens_on_Hf": 0.33}, "Pa": {"effective_coordination_number": 5.26, "oxygen_bond_angstrom": 2.178, "share_of_its_oxygens_on_Si": 0.16, "share_of_its_oxygens_on_Hf": 0.52}}, "Si_O_Si_bridges": 43, "oxygens_on_one_Si": 9, "O_O_bonds": 0}, "structure_from_the_learned_potentials": {"cell_angstrom": [10.5, 10.5, 30.0], "elements": "O Si O O Si O O O O O O O Si Si O O Si Si O O Si O O O O O O Si Si O Si Si O Si Si Si O Si O O O Si Si O O O O O Si Si O O Si Si O O O O O O Si O O O O Si O O O O Si O O O O Hf O O Hf O O O O O O O Hf O O O O O O Hf O O O O Hf O O O Hf Hf O O Hf Hf O O O O O O O O Hf O Hf O Hf Hf O Hf O Hf O Hf O Hf Hf O Hf O O Hf O Hf Hf O O Hf O Hf O O O O O O O O O O Pa Pa O In O O Pa O O Pa O Pa In O Pa O", "tags": "11101010001001110000010010011111101100010101111100010010000101001011001012222211221111222121212211221211112221111112122212222121211121212221121111111111111111111111111111", "positions_angstrom": [[3.102, 3.642, 10.71], [1.921, 7.947, 12.251], [9.886, 0.427, 11.301], [10.174, 3.996, 5.42], [4.576, 0.436, 11.197], [6.128, 1.006, 5.898], [5.426, 1.497, 10.222], [4.032, 7.667, 8.521], [0.287, 7.834, 7.736], [8.171, 8.088, 8.086], [4.036, 6.364, 14.526], [9.475, 1.37, 5.811], [5.433, 10.312, 6.792], [3.95, 4.329, 9.632], [9.849, 8.588, 10.067], [1.019, 2.67, 18.722], [9.619, 8.668, 8.486], [2.504, 10.096, 7.054], [2.319, 4.42, 5.799], [2.261, 8.677, 6.252], [0.765, 8.012, 6.192], [6.963, 6.941, 10.182], [1.303, 0.606, 6.681], [10.314, 9.224, 5.581], [9.458, 5.686, 14.568], [5.412, 8.695, 6.475], [7.575, 3.194, 5.722], [0.354, 5.538, 13.762], [4.578, 7.521, 13.55], [5.136, 5.223, 10.054], [6.112, 6.009, 11.198], [8.599, 1.382, 11.302], [0.077, 4.212, 9.871], [4.936, 7.294, 7.217], [2.741, 2.552, 11.947], [10.465, 3.687, 11.378], [6.409, 2.52, 8.024], [6.594, 1.3, 9.086], [6.242, 6.45, 7.664], [1.144, 2.778, 11.96], [8.523, 5.543, 8.644], [9.815, 9.317, 11.547], [10.264, 0.127, 6.465], [8.0, 1.19, 9.791], [10.14, 4.863, 12.412], [5.729, 8.428, 14.272], [5.21, 6.883, 12.17], [7.639, 1.313, 12.55], [9.132, 2.937, 6.129], [0.816, 5.0, 6.052], [6.099, 10.469, 8.275], [2.39, 7.83, 10.638], [6.217, 2.586, 6.399], [9.75, 4.507, 8.518], [1.296, 6.649, 13.013], [9.269, 3.171, 7.733], [0.504, 5.069, 7.65], [4.152, 6.164, 6.341], [0.719, 6.55, 5.488], [4.411, 9.522, 10.398], [3.755, 4.588, 6.571], [3.547, 2.88, 13.27], [2.544, 9.824, 8.646], [3.454, 4.271, 8.135], [8.498, 8.906, 12.34], [7.463, 6.754, 8.657], [3.095, 1.121, 11.312], [9.05, 2.934, 11.416], [3.888, 0.28, 6.651], [4.923, 3.544, 6.073], [3.3, 8.697, 9.585], [9.679, 10.195, 7.928], [8.981, 2.512, 19.002], [2.724, 2.47, 22.56], [10.498, 2.462, 22.755], [4.128, 7.711, 23.05], [2.756, 0.713, 24.511], [8.008, 0.713, 24.511], [10.285, 4.324, 19.301], [0.032, 4.641, 17.279], [10.492, 5.958, 22.759], [8.002, 4.212, 24.526], [6.099, 2.91, 19.713], [3.812, 4.184, 20.785], [8.764, 5.901, 18.761], [3.279, 4.073, 16.596], [9.375, 4.208, 23.05], [2.752, 4.21, 24.52], [0.317, 0.707, 24.57], [1.689, 8.713, 18.996], [2.715, 5.956, 22.563], [4.503, 9.565, 19.082], [7.965, 5.956, 22.565], [7.741, 6.196, 20.453], [7.975, 2.472, 22.564], [10.499, 9.456, 22.751], [1.62, 6.924, 16.598], [3.674, 7.615, 20.823], [1.466, 2.461, 24.142], [8.005, 7.709, 24.515], [6.705, 0.308, 17.75], [5.563, 7.716, 24.58], [5.152, 7.429, 18.79], [10.311, 0.926, 18.966], [6.681, 8.011, 20.155], [6.442, 2.704, 14.696], [4.128, 4.212, 23.05], [6.717, 2.464, 24.147], [5.244, 9.461, 22.758], [4.262, 7.922, 17.009], [6.737, 0.534, 20.421], [0.804, 6.149, 19.508], [9.111, 7.715, 20.966], [3.662, 2.353, 18.827], [6.009, 5.622, 19.64], [0.313, 7.71, 24.575], [4.85, 4.12, 18.556], [5.568, 0.712, 24.572], [9.38, 7.707, 23.047], [5.561, 4.212, 24.579], [8.087, 9.435, 20.387], [4.134, 0.714, 23.046], [2.753, 7.709, 24.517], [6.712, 5.961, 24.15], [5.249, 2.465, 22.757], [7.764, 2.329, 20.546], [5.241, 5.964, 22.764], [3.458, 6.167, 16.382], [2.722, 9.46, 22.562], [2.546, 5.779, 20.473], [2.921, 9.545, 20.343], [1.248, 4.092, 20.761], [1.465, 9.457, 24.142], [4.586, 0.48, 15.75], [7.974, 9.46, 22.563], [2.446, 2.418, 20.386], [0.311, 4.208, 24.576], [9.385, 0.708, 23.045], [6.715, 9.461, 24.144], [6.755, 7.805, 17.475], [0.733, 9.023, 12.277], [1.461, 5.956, 24.146], [7.445, 10.481, 15.268], [5.29, 1.018, 19.01], [5.183, 0.192, 12.623], [7.932, 3.841, 16.792], [3.929, 0.82, 20.922], [1.466, 0.592, 20.183], [2.096, 1.759, 15.535], [3.264, 8.367, 13.045], [9.233, 0.752, 20.898], [5.496, 5.476, 17.138], [1.282, 4.5, 14.565], [9.237, 2.75, 14.736], [7.769, 1.753, 16.353], [4.269, 2.4, 15.331], [5.534, 2.553, 17.258], [5.784, 9.315, 16.256], [9.989, 1.238, 16.972], [3.545, 5.896, 18.706], [0.816, 3.104, 16.204], [9.417, 9.56, 18.855], [6.902, 5.49, 14.708], [7.95, 4.008, 13.654], [6.936, 4.862, 11.926], [0.218, 7.657, 17.929], [6.984, 9.947, 13.272], [8.824, 4.28, 20.886], [7.672, 5.986, 16.614], [9.294, 7.498, 16.541]]}, "structure_after_r2SCAN": {"cell_angstrom": [10.5, 10.5, 30.0], "elements": "O Si O O Si O O O O O O O Si Si O O Si Si O O Si O O O O O O Si Si O Si Si O Si Si Si O Si O O O Si Si O O O O O Si Si O O Si Si O O O O O O Si O O O O Si O O O O Si O O O O Hf O O Hf O O O O O O O Hf O O O O O O Hf O O O O Hf O O O Hf Hf O O Hf Hf O O O O O O O O Hf O Hf O Hf Hf O Hf O Hf O Hf O Hf Hf O Hf O O Hf O Hf Hf O O Hf O Hf O O O O O O O O O O Pa Pa O In O O Pa O O Pa O Pa In O Pa O", "tags": "11101010001001110000010010011111101100010101111100010010000101001011001012222211221111222121212211221211112221111112122212222121211121212221121111111111111111111111111111", "positions_angstrom": [[3.104, 3.613, 10.683], [1.932, 8.01, 12.22], [9.89, 0.462, 11.274], [10.174, 3.996, 5.42], [4.591, 0.423, 11.189], [6.128, 1.006, 5.898], [5.437, 1.489, 10.226], [4.032, 7.667, 8.521], [0.287, 7.834, 7.736], [8.171, 8.088, 8.086], [3.992, 6.439, 14.463], [9.475, 1.37, 5.811], [5.433, 10.312, 6.792], [3.93, 4.356, 9.631], [9.852, 8.601, 10.069], [0.928, 2.822, 18.582], [9.619, 8.668, 8.486], [2.504, 10.096, 7.054], [2.319, 4.42, 5.799], [2.261, 8.677, 6.252], [0.765, 8.012, 6.192], [6.962, 6.977, 10.172], [1.303, 0.606, 6.681], [10.314, 9.224, 5.581], [9.389, 5.749, 14.46], [5.412, 8.695, 6.475], [7.575, 3.194, 5.722], [0.323, 5.623, 13.706], [4.582, 7.587, 13.509], [5.065, 5.303, 10.063], [6.098, 6.045, 11.171], [8.602, 1.408, 11.285], [0.092, 4.193, 9.856], [4.936, 7.294, 7.217], [2.749, 2.54, 11.919], [10.482, 3.684, 11.364], [6.409, 2.52, 8.024], [6.594, 1.3, 9.086], [6.242, 6.45, 7.664], [1.149, 2.759, 11.945], [8.523, 5.543, 8.644], [9.837, 9.356, 11.532], [10.264, 0.127, 6.465], [8.008, 1.218, 9.776], [10.174, 4.89, 12.363], [5.735, 8.473, 14.25], [5.223, 6.941, 12.146], [7.64, 1.345, 12.529], [9.132, 2.937, 6.129], [0.816, 5.0, 6.052], [6.099, 10.469, 8.275], [2.391, 7.833, 10.619], [6.217, 2.586, 6.399], [9.75, 4.507, 8.518], [1.264, 6.732, 12.971], [9.269, 3.171, 7.733], [0.504, 5.069, 7.65], [4.152, 6.164, 6.341], [0.719, 6.55, 5.488], [4.426, 9.518, 10.38], [3.755, 4.588, 6.571], [3.568, 2.915, 13.222], [2.544, 9.824, 8.646], [3.454, 4.271, 8.135], [8.542, 8.934, 12.359], [7.463, 6.754, 8.657], [3.103, 1.097, 11.318], [9.052, 2.962, 11.417], [3.888, 0.28, 6.651], [4.923, 3.544, 6.073], [3.307, 8.701, 9.575], [9.679, 10.195, 7.928], [8.89, 2.682, 18.846], [2.581, 2.685, 22.406], [10.356, 2.677, 22.6], [3.985, 7.927, 22.896], [2.614, 0.928, 24.356], [7.865, 0.929, 24.357], [10.184, 4.51, 19.139], [-0.005, 4.794, 17.154], [10.349, 6.174, 22.605], [7.859, 4.428, 24.371], [6.011, 3.12, 19.599], [3.701, 4.391, 20.653], [8.694, 6.111, 18.605], [3.239, 4.202, 16.513], [9.232, 4.424, 22.896], [2.609, 4.426, 24.366], [0.175, 0.922, 24.415], [1.528, 9.077, 18.788], [2.573, 6.171, 22.408], [4.393, 9.761, 18.941], [7.823, 6.172, 22.41], [7.655, 6.409, 20.298], [7.832, 2.688, 22.41], [10.356, 9.672, 22.597], [1.513, 7.133, 16.5], [3.524, 7.825, 20.649], [1.323, 2.676, 23.988], [7.862, 7.925, 24.361], [6.715, 0.473, 17.775], [5.421, 7.932, 24.426], [5.03, 7.62, 18.69], [10.227, 1.065, 18.891], [6.54, 8.207, 20.058], [6.482, 2.76, 14.662], [3.985, 4.428, 22.895], [6.574, 2.68, 23.993], [5.102, 9.676, 22.604], [4.164, 8.059, 16.895], [6.601, 0.761, 20.377], [0.718, 6.369, 19.348], [8.983, 7.941, 20.808], [3.587, 2.551, 18.693], [5.924, 5.824, 19.498], [0.171, 7.925, 24.42], [4.789, 4.31, 18.431], [5.425, 0.928, 24.418], [9.237, 7.923, 22.893], [5.418, 4.428, 24.424], [7.918, 9.648, 20.221], [3.991, 0.93, 22.892], [2.61, 7.925, 24.363], [6.569, 6.177, 23.996], [5.106, 2.68, 22.603], [7.67, 2.541, 20.397], [5.099, 6.18, 22.609], [3.322, 6.315, 16.295], [2.58, 9.675, 22.407], [2.432, 5.978, 20.324], [2.788, 9.758, 20.177], [1.138, 4.3, 20.592], [1.322, 9.672, 23.988], [4.6, 0.646, 15.764], [7.832, 9.675, 22.408], [2.352, 2.631, 20.236], [0.168, 4.424, 24.422], [9.242, 0.924, 22.89], [6.572, 9.677, 23.99], [6.663, 7.947, 17.406], [0.77, 9.11, 12.244], [1.318, 6.172, 23.992], [7.409, 10.548, 15.265], [5.199, 1.201, 18.918], [5.215, 0.167, 12.602], [7.865, 4.073, 16.678], [3.816, 1.024, 20.762], [1.346, 0.821, 20.142], [2.134, 1.928, 15.52], [3.274, 8.444, 13.008], [9.115, 0.944, 20.741], [5.427, 5.624, 16.98], [1.269, 4.618, 14.534], [9.208, 2.848, 14.764], [7.716, 1.862, 16.323], [4.245, 2.553, 15.311], [5.523, 2.703, 17.166], [5.729, 9.446, 16.2], [9.904, 1.372, 16.888], [3.458, 6.063, 18.563], [0.738, 3.206, 16.127], [9.295, 9.733, 18.723], [6.852, 5.55, 14.531], [7.934, 4.083, 13.599], [6.928, 4.864, 11.834], [0.084, 7.861, 17.818], [7.025, 9.983, 13.274], [8.715, 4.491, 20.724], [7.58, 6.121, 16.479], [9.196, 7.646, 16.405]]}, "run_times": ["melt and quench of 2 cells with the learned potential PET-MAD, 64 runs (170 atoms): 4,447 to 6,312 s each on 4 vCPUs (AMD EPYC).", "r²SCAN relaxation, 128 runs (170 atoms): 335 to 3,341 s each on 16 vCPUs (AMD EPYC, Intel Xeon).", "HSE06 single point, 4 runs (170 atoms): 583 to 734 s each on 16 vCPUs (AMD EPYC)."]}